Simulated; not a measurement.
{"formula": "Ba2GaSi", "space_group": "Amm2", "property": "relaxed structure and formation energy", "method": {"name": "r²SCAN", "program": "dft", "known_error": "On alloys and other crystals with few anions or none in our tests, it missed measured formation enthalpies by 0.05 eV per atom and volumes by 1.5% on average. Its competing phases and elements may have used any of our builds. Put on one zero, their energies agreed within 0.13 meV per atom in nine of ten, but about one magnetic run in fifty ended in another state."}, "notes": ["A learned potential took the relaxation's first steps, and DFT finished it. No distortion of lower symmetry was looked for, except any that an order of spins or orbitals brings, so the crystal may be unstable against one.", "The hull is built from a list of measured and predicted phases of these elements, in the same method. Most of those were relaxed by a learned potential and then loosely by DFT, which in a few left the potential's cell as it was.", "The states at the Fermi level are averaged over about 0.1 eV.", "A label such as Ba1 counts that element's sites, in the structure's order.", "The formation energy is relative to bcc Ba, α-Ga and diamond Si.", "Our list of phases has no other structure of this formula, so none was compared."], "caution": "Some of these results are doubtful; see the notes after them.", "values": {"formation_energy_eV_per_atom": -0.499, "energy_above_hull_meV_per_atom": 21, "cohesive_energy_eV_per_atom": 3.39, "band_gap_eV": 0.0, "states_at_fermi_level_per_eV_per_atom": 0.49, "unenhanced_sommerfeld_coefficient_mJ_per_K2_per_mol_of_atoms": 1.15, "density_g_per_cm3": 4.59, "volume_Å3_per_atom": 33.71, "magnetic_order": "ferromagnetic", "kind_of_order_is_decided_in_this_method": false, "net_moment_μB_per_formula_unit": 0.59, "dimensions_of_bonding": 3, "is_polar": true, "nearest_neighbours_Å": {"Ga–Si": 2.59, "Ba–Si": 3.45, "Ba–Ga": 3.46}, "neighbours": {"Ba1": "4 Si at 3.45 Å, 3 Ga (2 at 3.51 and 1 at 3.82 Å) and 8 Ba (2 at 4.11, 2 at 4.30 and 4 at 4.31 Å)", "Ba2": "4 Ga at 3.46 Å, 3 Si (2 at 3.53 and 1 at 3.79 Å) and 8 Ba (2 at 4.11, 2 at 4.30 and 4 at 4.31 Å)", "Ga": "2 Si at 2.59 Å (112° apart) and 7 Ba (4 at 3.46, 2 at 3.51 and 1 at 3.82 Å)", "Si": "2 Ga at 2.59 Å (112° apart) and 7 Ba (4 at 3.45, 2 at 3.53 and 1 at 3.79 Å)"}, "lowest_mixture_of_other_formulas": [{"formula": "Ba3Ga2Si2", "space_group": "Immm", "share_of_atoms": 0.438, "formation_energy_eV_per_atom": -0.558, "structure_is_by_analogy": true}, {"formula": "Ba2Si", "space_group": "Pnma", "share_of_atoms": 0.375, "formation_energy_eV_per_atom": -0.448, "structure_is_from": "the Materials Project"}, {"formula": "BaGa2", "space_group": "P6/mmm", "share_of_atoms": 0.188, "formation_energy_eV_per_atom": -0.577, "structure_is_from": "the Materials Project"}], "energy_above_that_mixture_meV_per_atom": 21}, "structure": {"cell": {"a": 4.296, "b": 4.998, "c": 12.56}, "sites": [["Ba", "2a", 0, 0, 0], ["Ba", "2b", 0.5, 0, 0.2791], ["Ga", "2a", 0, 0, 0.6961], ["Si", "2b", 0.5, 0, 0.5808]], "relaxed_in": "r²SCAN", "before_relaxation": {"source": "a calculated one from the Open Quantum Materials Database", "space_group": "Amm2", "cell": {"a": 4.303, "b": 4.987, "c": 12.62}, "sites": [["Ba", "2a", 0, 0, 0], ["Ba", "2b", 0.5, 0, 0.2821], ["Ga", "2a", 0, 0, 0.6959], ["Si", "2b", 0.5, 0, 0.5813]]}}, "notes_on_the_results": {"notes": ["The relaxed crystal is itself among the listed phases, one built by analogy with a form of Sr₂GaSi.", "The magnetic order is undecided, since a rougher run with opposed spins, which are slight within the atomic spheres, ended near or below parallel spins and wasn't followed up. DFT often gives a metal weak moments that the real one lacks, so this one's may not be real."]}, "run_times": {"relaxation_and_ground_state": ["The learned potential PET-MAD, first guess at the structure, which DFT may not use (4 atoms): 10 s on 4 vCPUs (AMD EPYC).", "r²SCAN single point, 10 runs: from 7 s (4 atoms, 240 k-points, light settings) to 47 s (8 atoms, 128 k-points, spin-polarised, light settings) on 4 vCPUs (AMD EPYC), summing to 2.9 min.", "r²SCAN single point (8 atoms, 144 k-points, spin-polarised, light settings): 12 s on 16 vCPUs (AMD EPYC).", "r²SCAN relaxation, 3 runs (4 atoms, 5 steps): from 13 s (270 k-points, spin-polarised) to 40 s (1,600 k-points, spin-polarised) on 16 vCPUs (AMD EPYC), summing to 72 s.", "r²SCAN relaxation (4 atoms, 270 k-points, 5 steps): 17 s on 4 vCPUs (AMD EPYC).", "r²SCAN single point with band energies (4 atoms, 1,600 k-points, bands at 257 k-points, spin-polarised): 26 s on 16 vCPUs (AMD EPYC).", "Together these used 43 vCPU-minutes."]}}